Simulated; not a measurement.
{"formula": "YNiIr2Si2", "space_group": "Imma", "property": "electric field gradients and quadrupole couplings", "method": {"name": "r²SCAN", "program": "our DFT code", "known_error": "These runs use's own PAW data, which differ from the ground state's."}, "notes": ["The gradients are for atoms at rest. Vzz is the tensor's principal value of largest size. A coupling is the size of eQVzz/h, for the isotope's tabulated quadrupole moment Q (Stone, IAEA, INDC(NDS)-0833, 2021).", "Spin–orbit coupling is left out, which can move the gradients at and beside Ir. In our tests it moved some heavy elements' by next to nothing, and Bi's in Bi₂Se₃ by over half."], "caution": "Some of these results are doubtful; see the notes after them.", "values": {"sites": {"Y": {"Vzz_1e21_V_per_m2": -4.87, "asymmetry": 0.47}, "Ni": {"Vzz_1e21_V_per_m2": -1.66, "asymmetry": 0.79, "isotope": "61Ni", "quadrupole_coupling_size_MHz": 6.49, "highest_NQR_line_MHz": 3.56}, "Ir": {"Vzz_1e21_V_per_m2": 5.84, "asymmetry": 0.64, "Vzz_axis": "towards a neighbouring Ni", "isotope": "191Ir", "quadrupole_coupling_size_MHz": 115, "highest_NQR_line_MHz": 61.4}, "Si": {"Vzz_1e21_V_per_m2": -3.55, "asymmetry": 0.87}}}, "structure": {"cell": {"a": 7.171, "b": 9.066, "c": 5.584}, "sites": [["Y", "4e", 0, 0.25, 0.7213], ["Ni", "4c", 0.25, 0.25, 0.25], ["Ir", "8f", 0.2805, 0, 0], ["Si", "8h", 0, 0.0881, 0.2001]], "relaxed_in": "r²SCAN", "starting_structure": "a calculated one, made by putting other elements into a structure from the Materials Project or the Crystallography Open Database and relaxing it with the learned potential PET-OMat"}, "ground_state": {"method": "r²SCAN", "program": "our DFT code", "energy_above_hull_meV_per_atom": 24, "magnetic_order": "none"}, "notes_on_the_results": {"notes": ["By Löwdin's projections in our DFT code, Ir's d orbitals hold 8.11 electrons, and dxy + dx²−y² − (dxz + dyz)/2 − dz² is +0.02, with z along the axis of Vzz. These counts move charge from anions to cations, so they compare only between sites with like neighbours, and to about 0.03 electron. A positive imbalance makes Vzz more positive, but uneven p orbitals, which aren't counted, often outweigh it.", "The gradient at Ir is less sure than the known error says.", "The gradient at Ni is less sure than the known error says. In our repeats of gradients over 0.3 × 10²¹ V/m² that passed our other checks, our DFT code's and VASP's sizes differed by over a quarter at 17 of 48 sites of Ni, against 4% of the sites of most other elements.", "At Y, Ni and Si, a coarser mesh of k-points may change the gradient by up to a quarter, or by 0.04 × 10²¹ V/m² where it is small.", "Where the asymmetry is near 1, Vzz's sign and axis say little."]}, "run_times": {"this_property": ["Our DFT code, r²SCAN single point with electric field gradients (12 atoms, 1,152 k-points): 3.2 min on 4 vCPUs (Intel Xeon).", "Our DFT code, r²SCAN single point with electric field gradients on a coarser k-mesh as a check (12 atoms, 576 k-points): 74 s on 4 vCPUs (Intel Xeon).", "Our DFT code, r²SCAN single point (12 atoms, 576 k-points): 17 s on 16 vCPUs (AMD EPYC).", "Together these used 22 vCPU-minutes."]}}